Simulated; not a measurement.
{"formula": "Li3Ni(PO4)2", "space_group": "C2/m", "property": "relaxed structure and formation energy", "method": {"name": "r²SCAN+U (U = 2.4 eV on Ni)", "program": "dft", "known_error": "On oxides and halides with a U in our tests, it missed measured formation enthalpies by 0.03 eV per atom and volumes by 1% on average. Its competing phases and elements may have used any of our builds. Put on one zero, their energies agreed within 0.13 meV per atom in nine of ten, but about one magnetic run in fifty ended in another state."}, "notes": ["A learned potential took the relaxation's first steps, and DFT finished it. No distortion of lower symmetry was looked for, except any that an order of spins or orbitals brings, so the crystal may be unstable against one.", "The hull is built from a list of measured and predicted phases of these elements, in the same method. Most of those were relaxed by a learned potential and then loosely by DFT, which in a few left the potential's cell as it was.", "The energies of the metals with a U, and of O₂, F₂ and Cl₂, each have a shift that is fitted to measured formation enthalpies.", "The states at the Fermi level are averaged over about 0.1 eV.", "A label such as Li1 counts that element's sites, in the structure's order.", "The formation energy is relative to bcc Li, Ni's fitted energy, black P (measured enthalpies usually start from red P or else from white P, which lies higher) and O₂'s fitted energy.", "Our list of phases has no other structure of this formula, so none was compared.", "The relaxed crystal is itself among the listed phases, one from the Materials Project.", "r²SCAN+U can choose the wrong magnetic order, or give one to a crystal that really has none."], "caution": "Some of these results are doubtful; see the notes after them.", "structure": {"cell": {"a": 8.039, "b": 5.364, "c": 6.163, "beta": 90.02}, "sites": [["Li", "2a", 0, 0, 0], ["Li", "4i", 0.3236, 0, 0.765], ["Ni", "2c", 0, 0, 0.5], ["P", "4i", 0.3531, 0, 0.2623], ["O", "4i", 0.2425, 0, 0.4658], ["O", "4i", 0.2489, 0, 0.0578], ["O", "8j", 0.0305, 0.2683, 0.7348]], "relaxed_in": "r²SCAN+U (U = 2.4 eV on Ni)", "before_relaxation": {"source": "a calculated one from the Alexandria database", "space_group": "C2/m", "cell": {"a": 8.29, "b": 5.415, "c": 6.242, "beta": 90.14}, "sites": [["Li", "2a", 0, 0, 0], ["Li", "4i", 0.3279, 0, 0.7586], ["Ni", "2c", 0, 0, 0.5], ["P", "4i", 0.3553, 0, 0.2604], ["O", "4i", 0.2452, 0, 0.4599], ["O", "4i", 0.2531, 0, 0.054], ["O", "8j", 0.0318, 0.2688, 0.738]]}}, "values": {"formation_energy_eV_per_atom": -2.276, "energy_above_hull_meV_per_atom": 75, "band_gap_eV": 0.0, "states_at_fermi_level_per_eV_per_atom": 0.19, "unenhanced_sommerfeld_coefficient_mJ_per_K2_per_mol_of_atoms": 0.45, "density_g_per_cm3": 3.37, "volume_Å3_per_atom": 9.49, "magnetic_order": "ferromagnetic", "kind_of_order_is_decided_in_this_method": true, "net_moment_μB_per_formula_unit": 1.0, "dimensions_of_bonding": 3, "is_polar": false, "nearest_neighbours_Å": {"P–O": 1.51, "Li–O": 1.9, "Ni–O": 1.96}, "neighbours": {"Li1": "6 O (2 at 2.03 and 4 at 2.19 Å) [LiO₆ octahedron, angles 82 to 98°]", "Li2": "4 O (1 at 1.90, 1 at 1.96 and 2 at 2.08 Å) [LiO₄, with angles of 73, 100, 110 and 142°; 2 more O at 2.77 Å]", "Ni": "6 O (2 at 1.96 and 4 at 2.06 Å) [NiO₆ octahedron]", "P": "4 O (1 at 1.51, 1 at 1.54 and 2 at 1.56 Å)", "O1": "1 P at 1.54 Å, 1 Li at 1.96 Å and 1 Ni at 1.96 Å", "O2": "1 P at 1.51 Å and 2 Li at 1.90 and 2.03 Å", "O3": "1 P at 1.56 Å, 1 Ni at 2.06 Å and 2 Li at 2.08 and 2.19 Å"}, "shortest_distances_of_other_pairs_Å": {"Li–Li": 2.98, "Li–Ni": 3.07}, "lowest_mixture_of_other_formulas": [{"formula": "Li3PO4", "space_group": "Pmn2_1", "share_of_atoms": 0.429, "formation_energy_eV_per_atom": -2.662, "structure_is_from": "the Materials Project"}, {"formula": "Li2Ni3(P2O7)2", "space_group": "P2_1/c", "share_of_atoms": 0.411, "formation_energy_eV_per_atom": -2.257, "structure_is_from": "the Materials Project"}, {"formula": "LiNiPO4", "space_group": "Cmcm", "share_of_atoms": 0.125, "formation_energy_eV_per_atom": -2.263, "structure_is_from": "the Materials Project"}, {"formula": "O2", "share_of_atoms": 0.036}], "energy_above_that_mixture_meV_per_atom": 75}, "notes_on_the_results": {"notes": ["Through its 6 O, Li1 shares edges with 2 Ni, and corners with 6 Li (Li–O–Li 98 to 104°) and 6 P. Through its 4 O, Li2 shares an edge with 1 P, and corners with 3 Li (Li–O–Li 98 to 104°), 3 Ni and 2 P. Through its 6 O, Ni shares edges with 2 Li, and corners with 6 Li and 6 P. Through its 4 O, P shares an edge with 1 Li, and corners with 5 Li and 3 Ni.", "Occupations of the d shells' natural orbitals, out of 1 for each spin, with U = 2.4 eV on Ni: Ni, majority 1.00 × 3, 0.96, 0.88 and minority 1.00 × 3, 0.17, 0.15.", "The electrons with a U may settle in several states, and this is the lowest that a search found in this cell.", "Its Fermi level lies about 0.5 eV below a gap of about 3.1 eV, with 1 hole between them for every 14 atoms.", "The crystal comes out as a metal with its U, which suits insulators: a U favours moments, and an order of charges or orbitals that would open a gap can be missed."]}, "run_times": {"relaxation_and_ground_state": ["The learned potential PET-OMat, first guess at the structure, which DFT may not use (14 atoms): 9 s on 4 vCPUs (AMD EPYC).", "r²SCAN+U single point, 5 runs (14 atoms): from 13 s (45 k-points, spin-polarised, light settings) to 31 s (192 k-points, light settings) on 4 vCPUs (Intel Xeon), summing to 1.7 min.", "r²SCAN+U single point, 13 runs (spin-polarised): from 5 s (14 atoms, 192 k-points, light settings) to 46 s (28 atoms, 324 k-points) on 16 vCPUs, summing to 3.4 min.", "r²SCAN+U search for the lowest filling of the orbitals, 2 runs (14 atoms, 18 k-points, spin-polarised, light settings): 15 to 42 s each on 4 vCPUs (Intel Xeon).", "r²SCAN+U relaxation, 3 runs: from 14 s (14 atoms, 288 k-points, 7 steps) to 38 s (14 atoms, 288 k-points, spin-polarised, 10 steps) on 16 vCPUs, summing to 73 s.", "r²SCAN+U single point with band energies, 2 runs (14 atoms, 648 k-points, spin-polarised): 20 s (bands at 27 k-points) and 35 s (bands at 432 k-points) on 16 vCPUs (Intel Xeon).", "Together these used 1.7 vCPU-hours."]}}